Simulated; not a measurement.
{"formula": "TiMn4Sn", "space_group": "F-43m", "property": "magnetic moments under pressure", "method": {"name": "r²SCAN, from cells of slightly less and more volume with the shape and atoms relaxed, at 0 K", "program": "dft", "known_error": "In our tests of r²SCAN on three strongly magnetic metals, the net moment's fall with pressure was within 12% of the measured one in two of them, but three times too small in YFe₂, and in 29 crystals whose d ln m/d ln V was 1 or more, another meta-GGA found no magnetic order in half, and typically differed by a factor of two in the rest."}, "notes": ["r²SCAN can give V, Cr or Mn moments that are too large, or that the real metal lacks, and may then make it far too soft. In one test, on ten metals in which a third or more of the atoms were of those elements and had at least 1 μB, three bulk moduli were 24 to 43% below the measured ones, and the rest within 18%.", "The values leave out spin–orbit coupling.", "The remaining notes are on the crystal's structure and ground state.", "r²SCAN can give a metal moments that are too large, or that the real one lacks, and can choose the wrong order."], "caution": "Some of these results are doubtful; see the notes after them.", "structure": {"cell": {"a": 7.05}, "sites": [["Ti", "4a", 0, 0, 0], ["Mn", "16e", 0.6243, 0.6243, 0.6243], ["Sn", "4c", 0.25, 0.25, 0.25]], "relaxed_in": "r²SCAN", "starting_structure": "a calculated one from the Alexandria database"}, "values": {"log_moment_slope_with_log_volume": 2.25, "hydrostatic_bulk_modulus_GPa": 52.9}, "ground_state": {"method": "r²SCAN", "program": "dft", "energy_above_hull_meV_per_atom": 125, "magnetic_order": "antiferromagnetic"}, "notes_on_the_results": {"notes": ["With 2% less and more volume (steps of 0.02 in ln V), and the shape and atoms relaxed, in the same magnetic order, the pressure changes by +1.35 and −0.76 GPa, which is a bulk modulus of 52.9 GPa.", "The integral of the spin density's size, which is 2.09 μB per atom, changes by −4.20% when squeezed and by +4.79% when stretched, so d ln m/d ln V is 2.25.", "Its elastic constants give a hydrostatic bulk modulus of 56.8 GPa instead, so the modulus and any slopes are rough.", "The remaining notes are on the crystal's structure and ground state.", "In its magnetic order, a distortion strains the crystal by up to 0.5% and shifts atoms by up to 0.03 Å, which is averaged out in the structure that is given."]}, "run_times": {"this_property": ["r²SCAN relaxation in a fixed cell, 7 runs (12 atoms, 490 k-points, spin-polarised): from 33 s (1 step) to 77 s (3 steps) on 16 vCPUs (Intel Xeon), summing to 6.9 min."]}}